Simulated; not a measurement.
{"formula": "Sb2S3", "space_group": "Pnma", "property": "point defect", "of": {"defect": "Sb on S's site", "site": ["S", "4c", 0.376, 0.25, 0.5608]}, "method": {"name": "r²SCAN+rVV10 supercell at one k-point, searched from several starting structures in PBEsol, corrected for its size, and set against HSE06's band edges, with the energies of the states that are stable or nearly so from a larger supercell of 120 atoms", "program": "VASP 6.6.1, with our DFT code for the band edges and the permittivity, and pydefect 0.10.1 for the correction", "known_error": "This sort of defect wasn't checked systematically, but donors' levels deeper than 0.1 eV were 0.4 eV from measured ones on average, and anion vacancies' 0.6 eV; formation energies were 0.5 eV off for Schottky and Frenkel pairs, nearly all in halides, and a like calculation of neutral oxygen vacancies was 0.8 eV off; those tests had no larger supercell."}, "notes": ["Charges from +3 to −1 were calculated, in a supercell of 60 atoms whose images lie 11.2 Å apart. There, at one mean-value k-point, away from Γ, VASP relaxed 71 defect structures with PBEsol, and then, with r²SCAN+rVV10, the best at each charge that the defect held. A relaxation stops, often at its first step in the second functional, once it is predicted to gain under 4 meV more in the first or 8 meV in the second, and that gain is counted. One that runs out of steps may have up to 50 meV left. The size correction (after Kumagai and Oba) uses a static permittivity of 11 to 123 by axis. Each of three sites of S had its own search through the charges. The numbers here are for the site S3, on which the defect costs least in r²SCAN+rVV10, to within 0.05 eV, at a charge of +1.", "Only the nearest neighbours are listed, so longer bonds may be left out. An element's sites are numbered in the order in which the structure lists them.", "The remaining notes are on the crystal's structure and ground state.", "The gap in r²SCAN+rVV10 is typically 20 to 30% too narrow, by our tests."], "caution": "Some of these results are doubtful; see the notes after them.", "values": {"host_band_gap_eV": 1.82, "stable_charges": [3, 1, -1], "transition_levels": [{"charges": "+3/+1", "above_valence_band_eV": 0.68, "below_conduction_band_eV": 1.15}, {"charges": "+1/-1", "above_valence_band_eV": 1.02, "below_conduction_band_eV": 0.8}], "formation_energy_with_fermi_level_at_valence_band_top_eV": {"+3": -1.42, "+2": -0.23, "+1": -0.06, "0": 1.15, "-1": 1.99}, "formation_energy_with_fermi_level_in_mid_gap_eV": 0.86, "growth_for_these_energies": {"favours_the_defect": "most", "chemical_potentials_from_elements_at_0_K_eV": {"Sb": 0.0, "S": -0.53}, "in_equilibrium_with": ["elemental Sb"]}, "opposite_growth": {"chemical_potentials_from_elements_at_0_K_eV": {"Sb": -0.8, "S": 0.0}, "in_equilibrium_with": ["elemental S"], "adds_to_formation_energy_eV": 1.33}, "capture_of_a_carrier": {"charge_before": 0, "captures": "electron", "zero_phonon_line_eV": 0.99, "relaxation_energy_eV": 0.39, "mean_phonon_energy_meV": 21, "huang_rhys_factor": 18.6, "classical_barrier_to_nonradiative_capture_eV": 0.23, "emission_peak_if_radiative_eV": 0.6, "emission_width_at_300_K_eV": 0.34}}, "structure": {"cell": {"a": 11.479, "b": 3.842, "c": 11.215}, "sites": [["Sb", "4c", 0.0289, 0.25, 0.1732], ["Sb", "4c", 0.3526, 0.25, 0.965], ["S", "4c", 0.0496, 0.25, 0.6223], ["S", "4c", 0.2045, 0.25, 0.3091], ["S", "4c", 0.376, 0.25, 0.5608]], "relaxed_in": "r²SCAN+rVV10", "starting_structure": "a calculated one from the Materials Project"}, "ground_state": {"method": "r²SCAN+rVV10", "program": "our DFT code", "energy_above_hull_meV_per_atom": 0, "magnetic_order": "none"}, "notes_on_the_results": {"notes": ["Aligned by the mean electrostatic potential, HSE06's valence-band top lies 0.21 eV below r²SCAN+rVV10's, and its conduction-band bottom 0.17 eV above r²SCAN+rVV10's, whose gap is 1.45 eV with the supercell's settings. These values leave out spin–orbit coupling, which narrows the ground state's gap by 0.05 eV. Unless it is said below, a deep level stays put while those edges move, so its depth changes by that edge's shift.", "With r²SCAN+rVV10, VASP also relaxed the states that are stable or nearly so in a larger supercell, of 120 atoms whose images lie 16.0 Å apart, and corrected them likewise. That changed their energies by −0.18 eV at +3, −0.05 eV at +2, −0.07 eV at +1, 0.00 eV at 0 and +0.05 eV at −1. The results include those changes, while the structures, the relaxation that follows a capture and any other state's energy are the first cell's. Counting from the valence-band top, the first cell alone gave (+3/+1) at 0.62 eV; (+1/−1) at 0.96 eV.", "The level (+3/+1) takes more than one electron at once (negative U), and there the charge +2 lies 0.50 eV higher. The level (+1/−1) takes more than one electron at once (negative U), and there the charge 0 lies 0.19 eV higher.", "At a charge of −1, it has 5 Sb at 2.83 to 3.28 Å and 1 S at 3.35 Å, where S had 5 Sb at 2.54 to 3.42 Å and 1 S at 3.44 Å. At a charge of +1, it has 1 S at 2.50 Å and 2 Sb at 2.81 to 2.93 Å, where S had 2 Sb at 2.54 Å, and lies 0.7 Å off the site, and one Sb atom has moved 0.8 Å off its site. At a charge of +3, it has 2 S at 2.43 to 2.55 Å and 1 Sb at 2.84 Å, where S had 2 Sb at 2.54 Å, and lies 1.8 Å off the site, and one Sb atom has moved 1.9 Å away from the defect's site.", "At a charge of 0 the defect can capture an electron from the conduction-band bottom, which frees 0.99 eV. The atoms then move, by 3.8 amu^½ Å in mass-weighted distance, and give 0.39 eV to phonons, so the emission peaks at 0.60 eV. Of that relaxation, 0.14 eV is the correction for the cell's size, mostly for the ions' polarisation beyond it. The motion and its forces are only those within the cell. By the forces that set off that motion, the phonons' mean energy is 21 meV, and so the Huang–Rhys factor is 19. That makes the band 0.21 eV wide at half its height in the cold, and 0.34 eV at 300 K. The two states' parabolas cross 0.23 eV up, which is the classical barrier to capture without light. Any error in HSE06's gap passes into these energies. This capture is at the level (0/−1), 0.84 eV above the valence-band top and 0.99 eV below the conduction-band bottom. That isn't among the levels above, since the state at a charge of 0 misses being stable by 0.19 eV where it comes nearest. In that state, with one unpaired electron and 47% of the atoms' spin on one Sb, it has 5 Sb at 2.84 to 3.33 Å and 1 S at 3.35 Å, where S had 5 Sb at 2.54 to 3.42 Å and 1 S at 3.44 Å. Stiff modes rule the phonons' mean energy, so the Huang–Rhys factor is a lower bound. In our tests in GaN, this method's emission peaks were 0.15 to 0.9 eV too low.", "Not every starting structure settled in the search for a distortion that traps an electron at a charge of +1, so a lower state at a charge of 0 may have been missed.", "The levels on the other sites are only for information, and are from r²SCAN+rVV10's energies in the first supercell, counted from HSE06's valence-band top. On S2 it costs 0.04 eV more in mid-gap, and has (+3/+1) at 0.69 eV; (+1/−1) at 0.78 eV. On S1 it costs 0.19 eV more in mid-gap, and has (+1/0) at 0.63 eV; (0/−1) at 0.72 eV.", "With the Fermi level less than 0.47 eV above the valence-band top its energy is below zero, so it would form until it had pushed the Fermi level back.", "The remaining notes are on the crystal's structure and ground state.", "The crystal's relaxation began in space group Pmn2_1 with 20 atoms in the primitive cell, and ended within 0.03 Å of the higher symmetry of space group Pnma.", "Only estimates put some other structures of this formula higher, so one may still be lower. They rest partly on a stored DFT result in ABINIT's r²SCAN, shifted by a fit to the scale of our DFT code's r²SCAN+rVV10, and partly on a structure that a learned potential relaxed, and DFT didn't."]}, "run_times": {"this_property": ["Our DFT code, r²SCAN single point, 2 runs (20 atoms): 13 s (20 k-points) and 20 s (90 k-points) on 4 vCPUs (AMD EPYC).", "Our DFT code, r²SCAN single point with band energies (20 atoms, 20 k-points, bands at 59 k-points): 11 s on 16 vCPUs (AMD EPYC).", "Our DFT code, r²SCAN single point with band energies, 5 runs (20 atoms): from 13 s (20 k-points, bands at 4 k-points) to 18 s (48 k-points, bands at 4 k-points) on 4 vCPUs (AMD EPYC), summing to 80 s.", "Our DFT code, HSE06 single point with band energies (20 atoms, 32 k-points, bands at 2 k-points): 1.9 min on 32 vCPUs (AMD EPYC).", "Our DFT code, r²SCAN DFPT Γ-point phonons, permittivity and Born charges with their ground state (20 atoms, 32 k-points, 32-point k-mesh for the density and further k-points of its own for the field's response): 2.4 min on 16 vCPUs (AMD EPYC).", "Our DFT code, r²SCAN DFPT Γ-point phonons with their ground state (20 atoms, 126 k-points): 2.1 min on 16 vCPUs (AMD EPYC).", "pydefect, finite-size charge corrections, 76 runs: 2 to 5 s each on 4 vCPUs, summing to 3.0 min.", "Its runs, timed or not, include those on the perfect crystal, and any on an element, but not those behind its hull of competing phases."]}}